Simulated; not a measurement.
{"step": "CH3CHO* → CH3CO* + H*", "face": "Ru(0001)", "about": "Part of a network of reactions for the thermal atomic layer deposition of Ru on itself. The slab was cut from the crystal at rev-vdW-DF2's lattice (a = 2.711, c = 4.276 Å), and is 6.4 Å thick, with its lowest 50% of atoms held. In rev-vdW-DF2's tests of this slab with Cl, CO and an adatom, a finer k-mesh than the energies' moved an energy of adsorption by up to 0.01 eV (0.5%), a wider cell (where the site was the same) by 0.01 eV (0.6%), and more held layers by 0.07 eV (3.3%), where the percentages are of those energies' mean size.", "method": "Plane-wave PAW DFT in our DFT code. rev-vdW-DF2 made the structures and vibrations, from starts that learned potentials proposed, and r²SCAN+rVV10, optB88-vdW and RPBE are single points on those structures. optB88-vdW is close kin to rev-vdW-DF2, so their agreement shows little, and RPBE has no dispersion, so it binds large fragments too weakly. A star marks what is adsorbed. Each fragment is alone in its cell on a clean face, where a film that grows is crowded and rough. Energies are electronic, with no zero-point energy unless they say so. The slab is Ru64, with its lowest 32 atoms held, in a cell of 1.02 nm² by 22.5 Å, with a dipole correction. Its k-mesh is 2×2 shifted for structures and 3×3 shifted for energies, which are extrapolated from a Gaussian smearing of 0.2 eV. Each energy had a search for lower electronic states. rev-vdW-DF2's also tested for a magnet, and the other methods have spin only where it found one. Wavenumbers are with the slab held still, so by the reduced mass the stretch of a bond to one of its atoms is too low, by up to about half where that atom is much the lighter. Reactants and products are each at their lowest found, and apart, from runs that aren't among those timed here. Free molecules and solids were relaxed in rev-vdW-DF2 too, in cells and meshes of their own, and each method has one cutoff for them and the slab. Atoms count as bonded within 1.22 times the sum of their covalent radii plus 0.1 Å, and hollows of different stacking aren't told apart.", "search": "The learned potential PET-MAD began 18 scans and 40 guesses with the bonds half made, and refined the lowest, which it also tried at 24 other places. Another learned potential climbed from 32 copies of the lowest tops. DFT tried 3 of the lowest paths, and a lower one may exist. Moves between sites and conformers are taken to be faster than the step. One calculator jumped between all these structures, which is the likely cause of any warning on its trajectory's energy.", "known_errors": ["Against 15 barriers of small molecules on Ru, Rh, Ir and NiAl, derived from measurements (three are those of functionals that match molecular beams, one of them RPBE), the mean absolute error was 0.41 eV (46% of the mean size) in rev-vdW-DF2, 0.50 (55%) in r²SCAN+rVV10, 0.35 (39%) in optB88-vdW and 0.16 (18%) in RPBE. On average rev-vdW-DF2 put the 7 from the gas 0.56 eV (77%) too low, the 5 splittings on the surface 0.29 eV (31%) too low and the 3 recombinations 0.28 eV (22%) too high. In rev-vdW-DF2, 29 differences between them of over 0.2 eV (0.87 on average) were 58% off, and 86% had the right sign. So rev-vdW-DF2 missed our pass mark (0.2 eV and 25%, with differences under 50% off and 85% right in sign). RPBE met it. Trends between faces are barely tested. No measured case had a halogen, a precursor or a large ligand, or was on Mo or a silicide.", "A random 162 steps were searched again on PET-MAD alone, about three times as hard and from another seed. In rev-vdW-DF2 its top was over 0.1 eV lower (about 14% of a typical barrier) in 24, and that much higher in 11. Only 10 of the lower ones were converged saddles that lead to the products, and those were at most 0.5 eV lower.", "As a test of the program alone, VASP made r²SCAN+rVV10 single points on the same structures for 1099 steps of smaller fragments without spin. Its barriers differed from our DFT code's by a mean 0.004 eV (0.6% of their mean size), and by at most 0.03."], "outcome": "The top is a saddle that was converged on DFT's forces, with a negative curvature along its mode. DFT relaxations from its two sides gave the structures before and after it. Those could stop at 0.05 eV/Å, so either may be a shelf and no true minimum.", "top_above_the_reactants_eV": {"rev-vdW-DF2": 0.06, "r²SCAN+rVV10": 0.01, "optB88-vdW": 0.15, "RPBE": 0.06, "range": "0.14 eV, of values near zero (0.14 eV without RPBE)"}, "top_above_the_free_molecule_eV": {"rev-vdW-DF2": -1.16, "r²SCAN+rVV10": -1.44, "optB88-vdW": -1.07, "RPBE": -0.14, "range": "1.30 eV, 136% of their mean size (0.37 eV without RPBE)", "signs": "agree"}, "reaction_energy_eV": {"rev-vdW-DF2": -0.56, "r²SCAN+rVV10": -0.62, "optB88-vdW": -0.51, "RPBE": -0.68, "range": "0.17 eV, 29% of their mean size (0.11 eV without RPBE)", "signs": "agree"}, "rates": {"about": "By transition-state theory, at kT/h over the highest in free energy of the top and the two sides, with no tunnelling, diffusion or count of equivalent paths. Where two fragments meet, a constant is per site, and is to be multiplied by both coverages. The adsorbate's atoms vibrate harmonically on a rigid slab, with imaginary modes and those under 50 cm⁻¹ raised to that, which understates the entropy of what is loosely bound.", "°C": [200, 300, 400], "forward": {"rev-vdW-DF2_zero_point_change_to_the_top_eV": -0.13, "rev-vdW-DF2_prefactor_over_the_top_at_300_°C_per_s": "1.2e+13", "log10_rate_constant_per_s": {"rev-vdW-DF2": [13.0, 13.1, 13.1], "r²SCAN+rVV10": [13.0, 13.1, 13.1], "optB88-vdW": [12.8, 12.9, 13.0], "RPBE": [13.0, 13.1, 13.1], "range": [0.2, 0.2, 0.1], "range_without_RPBE": [0.2, 0.2, 0.1]}}, "backward": {"rev-vdW-DF2_zero_point_change_to_the_top_eV": 0.0, "rev-vdW-DF2_prefactor_over_the_top_at_300_°C_per_s": "1.4e+12", "log10_rate_constant_per_s": {"rev-vdW-DF2": [4.8, 6.1, 7.0], "r²SCAN+rVV10": [4.1, 5.6, 6.6], "optB88-vdW": [5.2, 6.4, 7.3], "RPBE": [3.6, 5.1, 6.2], "range": [1.6, 1.3, 1.1], "range_without_RPBE": [1.1, 0.8, 0.7]}}, "from_the_gas": {"about": "Of an ideal gas that is trapped at every collision, and then either leaves or takes this step, on 15 sites a nm².", "collisions_per_site_and_s_at_10_Pa": [12000.0, 11000.0, 10000.0], "log10_chance_per_collision": {"rev-vdW-DF2": [0.0, 0.0, 0.0], "r²SCAN+rVV10": [0.0, 0.0, 0.0], "optB88-vdW": [0.0, 0.0, 0.0], "RPBE": [-3.3, -3.5, -3.5], "range": [3.3, 3.5, 3.5], "range_without_RPBE": [0.0, 0.0, 0.0]}}}, "in_rev-vdW-DF2": {"apart": {"CH3CHO*": "C to 1 Ru; O to 2 Ru", "CH3CO*": "C to 1 Ru; O to 1 Ru", "H*": "H to 3 Ru"}, "along_the_path": {"before": {"eV_against_the_top_on_the_structures_mesh": -0.04, "parting_C5–H6_Å": 1.22, "bonded": "C to 2 Ru; H to 1 Ru; O to 2 Ru"}, "top": {"eV_against_the_top_on_the_structures_mesh": 0.0, "parting_C5–H6_Å": 1.43, "bonded": "C to 2 Ru; H to 1 Ru; O to 2 Ru"}, "after": {"eV_against_the_top_on_the_structures_mesh": -0.55, "parting_C5–H6_Å": 2.71, "bonded": "C to 2 Ru; H to 3 Ru; O to 2 Ru"}}, "at_the_top": {"bonds_to_the_slab_Å": {"C5–Ru(s)": [2.1, 2.27], "H6–Ru(s)": [1.7], "O7–Ru(s)": [2.12, 2.37]}, "own_bonds_Å": {"C1–H2": 1.1, "C1–H3": 1.1, "C1–H4": 1.1, "C1–C5": 1.51, "C5–O7": 1.33}, "bader_charge_e": -0.53, "bader_charges_e": {"C1": 0.03, "H2": 0.04, "H3": 0.02, "H4": 0.03, "C5": 0.4, "H6": -0.04, "O7": -1.01}, "work_function_eV": {"clean": 5.3, "with_it": 4.82}, "d_band_centre_of_the_bonded_atoms_when_clean_eV": -1.46, "largest_move_of_a_slab_atom_Å": 0.09, "wavenumbers_cm-1": "489i 104 117 163 204 259 331 441 594 691 916 978 1059 1187 1340 1405 1412 1777 2921 2996 3026", "structure_Å": "C1 0.00 0.00 3.01; H2 -0.65 -0.86 3.22; H3 -0.62 0.90 2.86; H4 0.66 0.16 3.88; C5 0.84 -0.28 1.78; H6 1.71 0.86 1.74; O7 1.54 -1.42 1.83; Ru(s) -0.05 -1.47 0.07; Ru(s) 1.30 0.87 0.09; Ru(s) 2.67 -1.51 0.03"}}, "notes": ["No barrier was sought between the gas and its adsorbed state."], "run_times": ["a search for a fragment's poses with the learned potential PET-MAD (71 atoms): 432 s on 16 vCPUs (AMD EPYC).", "a search for a step's saddles with the learned potential PET-MAD (71 atoms): 1,070 s on 16 vCPUs (AMD EPYC).", "rev-vdW-DF2 search for a saddle and its ends in our DFT code, with the learned potential PET-MAD choosing the steps, 2 runs (71 atoms): 435 to 792 s each on 16 vCPUs (AMD EPYC).", "rev-vdW-DF2 relaxation of a slab in our DFT code (64 atoms): 29 s on 16 vCPUs (AMD EPYC).", "rev-vdW-DF2 single point on a slab in our DFT code, with a search for lower electronic states, 3 runs (64 to 71 atoms): 16 to 377 s each on 16 vCPUs (AMD EPYC).", "r²SCAN+rVV10 single point on a slab in our DFT code, with a search for lower electronic states, 2 runs (64 to 71 atoms): 130 to 260 s each on 16 vCPUs (AMD EPYC).", "optB88-vdW single point on a slab in our DFT code, with a search for lower electronic states, 2 runs (64 to 71 atoms): 32 to 79 s each on 16 vCPUs (AMD EPYC).", "RPBE single point on a slab in our DFT code, with a search for lower electronic states, 2 runs (64 to 71 atoms): 24 to 56 s each on 16 vCPUs (AMD EPYC).", "searches for saddles and their ends with a learned potential, and not DFT (71 atoms): 18 s on one shared H100.", "rev-vdW-DF2 force constants of an adsorbate by finite differences in our DFT code, 2 runs (71 atoms): 309 to 463 s each on 16 vCPUs (AMD EPYC)."]}